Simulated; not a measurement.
{"formula": "Ti2VCu", "space_group": "P4/mmm", "property": "magnetic ground state among collinear orders", "method": {"name": "r²SCAN", "program": "dft", "known_error": "On metals of V to Ni other than oxides and halides in our tests, it told rightly whether a magnet has a net moment or is an antiferromagnet in 82 of 96, made strong magnets' net moments 14% too large on average, and gave moments to 13 of 22 that have no magnetic order. Its competing phases and elements may have used any of our builds. Put on one zero, their energies agreed within 0.13 meV per atom in nine of ten, but about one magnetic run in fifty ended in another state."}, "notes": ["The moments are spins alone, and a site's is that within a sphere whose radius is about 0.4 of its atom's shortest bond.", "Moments that are too large can reverse the polarisation's sign, as they do in iron.", "In our tests r²SCAN made most magnetic metals' net moments too large, a few by over half. A weak moment can be several times too large, and even a large one may not be real."], "caution": "Some of these results are doubtful; see the notes after them.", "structure": {"cell": {"a": 3.163, "c": 6.044}, "sites": [["Ti", "2g", 0, 0, 0.2573], ["V", "1c", 0.5, 0.5, 0], ["Cu", "1d", 0.5, 0.5, 0.5]], "relaxed_in": "r²SCAN", "starting_structure": "a calculated one from the Alexandria database"}, "values": {"magnetic_order": "ferrimagnetic", "kind_of_order_is_decided_in_this_method": false, "net_moment_μB_per_formula_unit": 0.93, "magnetisation_T": 0.18, "site_moments_μB": {"Ti": 0.3, "V": [1.96, -1.92], "Cu": 0.07}, "spin_polarisation_at_fermi_level_percent": -20, "list_of_orders": [{"order": "spins opposed in half of the V–V pairs at 3.13 Å and half at 6.12 Å", "energy_meV_per_magnetic_atom": -36}, {"order": "spins opposed in half of the V–V pairs at 3.13 Å and all at 6.12 Å", "energy_meV_per_magnetic_atom": -31}, {"order": "spins opposed in all of the V–V pairs at 3.13 Å and all at 6.12 Å", "energy_meV_per_magnetic_atom": -25}, {"order": "spins opposed in 3/4 of the V–V pairs at 3.13 Å and half at 6.12 Å", "energy_meV_per_magnetic_atom": -23}, {"order": "the ground state's order (spins opposed in all of the V–V pairs at 3.13 Å and none at 6.12 Å)", "energy_meV_per_magnetic_atom": -12.9}, {"order": "parallel spins", "energy_meV_per_magnetic_atom": 0}]}, "ground_state": {"method": "r²SCAN", "program": "dft", "energy_above_hull_meV_per_atom": 38}, "notes_on_the_results": {"notes": ["By their coarse meshes of k-points, the list's energies can be several meV off.", "The polarisation is averaged over about 0.1 eV, and is negative since it favours the minority spin.", "The magnetic order is undecided, since the lowest states are too close to rank with confidence. One of them has opposed spins and no net moment, and the values are for another. Spins are opposed in all of the V–V pairs at 3.16 Å and in none at 4.47 Å.", "This is the lowest state found from 11 collinear starts. The list's distances and energies, per V, are from rougher runs with fewer k-points, on the structure relaxed from parallel spins. With the two compared states relaxed and with the full k-points, this state lies 50 meV per V below parallel spins. The order that is lowest in the list ends 2.9 meV per V above this one. The list leaves out further states, from −21 up.", "By our own fit to the orders' energies, the couplings compete. So a non-collinear order, which this search leaves out, may be lower.", "This order ends lower than in the list, after a relaxation that strains the crystal by up to 1.3% and shifts atoms by up to 0.05 Å."]}}